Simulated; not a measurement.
{"formula": "BiClF2", "space_group": "Cmcm", "property": "Bader charges", "method": {"name": "r²SCAN+rVV10, with Bader's analysis of the density", "program": "our DFT code", "known_error": "In our tests on over 100 crystals, our DFT code's and VASP's mean charges of an element differed by 0.01 e in the median, and by about 0.3 e at most, in perchlorates, where our DFT code's match a calculation with all the electrons."}, "notes": ["A Bader charge is not an oxidation state: in a salt it's usually smaller, and in an alloy it also counts how the atoms share the space.", "Our own script averages the atoms' charges, and gives any maximum of the density on a bond between two like atoms of a non-metal or metalloid to those atoms.", "The values leave out spin–orbit coupling.", "The remaining notes are on the crystal's structure and ground state.", "Without spin–orbit coupling, the gap in r²SCAN+rVV10 of a compound of Pb, Bi or Po can be far wider than the real one, as it is in PbTe and Bi₂Te₃.", "With spin–orbit coupling a gap in r²SCAN+rVV10 is usually too narrow, so it needn't be nearer the real one than the gap without."], "caution": "The crystal's structure or ground state is in some doubt; see the notes after the results.", "values": {"mean_charges_e": {"Bi": 2.15, "Cl": -0.61, "F": -0.77}, "mean_basin_volumes_Å3": {"Bi": 16.3, "Cl": 26.1, "F": 12.7}}, "structure": {"cell": {"a": 3.867, "b": 9.882, "c": 7.103}, "sites": [["Bi", "4c", 0, 0.2577, 0.25], ["Cl", "4c", 0, 0.5469, 0.25], ["F", "8f", 0, 0.1762, 0.5661]], "relaxed_in": "r²SCAN+rVV10", "starting_structure": "a calculated one, made by putting other elements into a structure from the Materials Project or the Crystallography Open Database and relaxing it with the learned potential PET-OMat"}, "ground_state": {"method": "r²SCAN+rVV10", "program": "our DFT code", "energy_above_hull_meV_per_atom": 14, "magnetic_order": "none"}, "notes_on_the_results": {"notes": ["The remaining notes are on the crystal's structure and ground state.", "The crystal's strongest bonds, judged by their lengths, formed layers before its relaxation, and now form a three-dimensional network."]}, "run_times": {"this_property": ["Our DFT code, r²SCAN+rVV10 single point with Bader charges (8 atoms, 288 k-points): 22 s on 4 vCPUs (Intel Xeon)."]}}